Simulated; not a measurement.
{"formula": "Fe2Pd3Cu3", "space_group": "Immm", "property": "Bader charges", "method": {"name": "r²SCAN, with Bader's analysis of the density", "program": "our DFT code", "known_error": "In our tests on over 100 crystals, our DFT code's and VASP's mean charges of an element differed by 0.01 e in the median, and by about 0.3 e at most, in perchlorates, where our DFT code's match a calculation with all the electrons."}, "notes": ["Sites are numbered by element in the order of the structure's list, and are given only where an element's atoms differ by 0.05 e or more.", "A Bader charge is not an oxidation state: in a salt it's usually smaller, and in an alloy it also counts how the atoms share the space.", "Our own script averages the atoms' charges, and gives any maximum of the density on a bond between two like atoms of a non-metal or metalloid to those atoms.", "Electrons between the atoms, as in an electride, count as an atom's unless the density has a maximum there.", "The remaining notes are on the crystal's structure and ground state.", "r²SCAN puts the magnetic metals Cr, Fe and Co too low in energy beside many of their compounds, so one that has been made can seem unstable, most of all where that element is among its competing phases.", "r²SCAN can give a metal moments that are too large, or that the real one lacks, and can choose the wrong order."], "structure": {"cell": {"a": 3.539, "b": 3.818, "c": 15.436}, "sites": [["Fe", "4i", 0, 0, 0.251], ["Pd", "2a", 0, 0, 0], ["Pd", "4j", 0.5, 0, 0.3711], ["Cu", "2c", 0.5, 0.5, 0], ["Cu", "4j", 0.5, 0, 0.1271]], "relaxed_in": "r²SCAN", "starting_structure": "a calculated one from the Alexandria database"}, "values": {"mean_charges_e": {"Fe": 0.47, "Pd": -0.43, "Cu": 0.11}, "charges_of_unlike_sites_e": {"Pd1": -0.29, "Pd2": -0.49, "Cu1": 0.21, "Cu2": 0.07}, "mean_basin_volumes_Å3": {"Fe": 11.2, "Pd": 15.9, "Cu": 11.4}}, "ground_state": {"method": "r²SCAN", "program": "our DFT code", "energy_above_hull_meV_per_atom": 62, "magnetic_order": "ferromagnetic"}, "run_times": {"this_property": ["Our DFT code, r²SCAN single point with Bader charges (8 atoms, 1,024 k-points, spin-polarised): 55 s on 16 vCPUs (AMD EPYC)."]}}